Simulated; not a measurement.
{"formula": "Ir3Zn", "space_group": "Imm2", "property": "electric field gradients and quadrupole couplings", "method": {"name": "r²SCAN", "program": "dft", "known_error": "These runs use's own PAW data, which differ from the ground state's."}, "notes": ["The gradients are for atoms at rest. Vzz is the tensor's principal value of largest size. A coupling is the size of eQVzz/h, for the isotope's tabulated quadrupole moment Q (Stone, IAEA, INDC(NDS)-0833, 2021). A site's number counts its element's sites in the structure's order.", "Spin–orbit coupling is left out, which can move the gradients at and beside Ir. In our tests it moved some heavy elements' by next to nothing, and Bi's in Bi₂Se₃ by over half."], "caution": "Some of these results are doubtful; see the notes after them.", "structure": {"cell": {"a": 2.731, "b": 8.726, "c": 4.711}, "sites": [["Ir", "2a", 0, 0, 0], ["Ir", "4d", 0, 0.255, 0.3112], ["Zn", "2b", 0, 0.5, 0.9861]], "relaxed_in": "r²SCAN", "starting_structure": "a calculated one, made by putting other elements into a structure from the Materials Project or the Crystallography Open Database and relaxing it with the learned potential PET-OMat"}, "values": {"sites": {"Ir1": {"Vzz_1e21_V_per_m2": -6.97, "asymmetry": 0.06, "Vzz_axis": "along b", "isotope": "191Ir", "quadrupole_coupling_size_MHz": 138, "highest_NQR_line_MHz": 68.8}, "Ir2": {"Vzz_1e21_V_per_m2": -5.55, "asymmetry": 0.02, "Vzz_axis": "at 77° to its shortest bond (to Zn)", "isotope": "191Ir", "quadrupole_coupling_size_MHz": 109, "highest_NQR_line_MHz": 54.7}, "Zn": {"Vzz_1e21_V_per_m2": 4.74, "asymmetry": 0.11, "isotope": "67Zn", "quadrupole_coupling_size_MHz": 14.0, "highest_NQR_line_MHz": 4.18}}}, "ground_state": {"method": "r²SCAN", "program": "dft", "energy_above_hull_meV_per_atom": 0, "magnetic_order": "none"}, "notes_on_the_results": {"notes": ["By Löwdin's projections in the DFT code, Ir1's d orbitals hold 8.04 electrons, and dxy + dx²−y² − (dxz + dyz)/2 − dz² is +0.22, with z along the axis of Vzz; Ir2's d orbitals hold 8.01 electrons, and dxy + dx²−y² − (dxz + dyz)/2 − dz² is +0.12, with z along the axis of Vzz. These counts move charge from anions to cations, so they compare only between sites with like neighbours, and to about 0.03 electron. A positive imbalance makes Vzz more positive, but uneven p orbitals, which aren't counted, often outweigh it.", "The gradient at Ir1 and Ir2 is less sure than the known error says.", "At Zn, a coarser mesh of k-points may change the gradient by up to a quarter, or by 0.04 × 10²¹ V/m² where it is small.", "The remaining notes are on the crystal's structure and ground state.", "Learned potentials relaxed some other structures of this formula and put them higher, and DFT didn't calculate them, so one may still be lower."]}, "run_times": {"this_property": ["r²SCAN single point with electric field gradients (4 atoms, 18,432 k-points): 78 s on 16 vCPUs (Intel Xeon).", "r²SCAN single point with electric field gradients on a coarser k-mesh as a check (4 atoms, 7,680 k-points): 73 s on 4 vCPUs (Intel Xeon).", "r²SCAN single point (4 atoms, 3,888 k-points): 51 s on 4 vCPUs (AMD EPYC).", "Together these used 29 vCPU-minutes."]}}